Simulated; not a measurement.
{"formula": "Ag3SF", "space_group": "P2_1/c", "property": "orbital make-up of the electronic states", "method": {"name": "r²SCAN, with Löwdin's projections of the states", "program": "our DFT code", "known_error": "In our tests on 61 crystals, our DFT code and VASP agreed within 0.05 eV on a centre and 1 point on a share nine times in ten, but another choice of orbitals often changes a share by 10 to 60% of itself, and typically moves a centre by 0.1 eV, or by 0.3 for an early metal's d and 0.7 for a metal's p."}, "notes": ["Our DFT code projects the states on free atoms' orbitals, made orthogonal by Löwdin's method, and our own script averages over energy, so counts and shares are approximate.", "A shell's centre is the mean energy of the middle 80% of its filled states, over all its element's atoms, and its marks are the means around their 10% and 90% points. Its count includes its share of the bonds, so a formally empty shell has one too.", "What a shell has below the lowest energy that is counted, as in the 2s bands of N, O and F, is left out, so its count can be short.", "Energies are from the valence-band top, and states are counted down to −12 eV. A shell may have gaps between its marks, so its centre is a mean and needn't be a level. Weight in a distant band can pull a mark far out, and the centre too.", "The shares of the highest filled and the lowest empty state are means over any states that are degenerate with them. Those within 0.3 eV can differ, since a flatter band nearby can outweigh that state.", "The remaining notes are on the crystal's structure and ground state.", "r²SCAN puts Cu's and Ag's filled d levels too high, so such a compound's gap is typically 0.6 to 1.1 eV too narrow, and can close."], "caution": "Some of these results are doubtful; see the notes after them.", "structure": {"cell": {"a": 6.659, "b": 6.384, "c": 9.204, "beta": 117.82}, "sites": [["Ag", "4e", 0.0272, 0.1049, 0.2517], ["Ag", "4e", 0.3019, 0.1903, 0.0632], ["Ag", "4e", 0.3685, 0.6224, 0.0403], ["S", "4e", 0.3024, 0.1127, 0.7952], ["F", "4e", 0.151, 0.6523, 0.5854]], "relaxed_in": "r²SCAN", "starting_structure": "a calculated one from the Alexandria database"}, "values": {"filled_shells": {"Ag 4d": {"electrons_per_atom": 9.8, "centre_eV": -3.48, "lower_mark_eV": -5.1, "upper_mark_eV": -2.0}, "S 3p": {"electrons_per_atom": 4.8, "centre_eV": -3.35, "lower_mark_eV": -5.9, "upper_mark_eV": -0.7}, "F 2p": {"electrons_per_atom": 5.7, "centre_eV": -3.71, "lower_mark_eV": -5.4, "upper_mark_eV": -1.7}}, "shares_within_0.3_eV_of_the_valence_band_top_percent": {"S 3p": 43, "Ag 4d": 37, "F 2p": 10, "the rest": 11}, "shares_within_0.3_eV_of_the_conduction_band_bottom_percent": {"S 3p": 28, "Ag 4d": 25, "F 2p": 3, "the rest": 44}, "shares_of_the_highest_filled_state_percent": {"S 3p": 45, "Ag 4d": 36, "F 2p": 10, "the rest": 8}, "shares_of_the_lowest_empty_state_percent": {"Ag 4d": 30, "S 3p": 28, "F 2p": 2, "the rest": 40}}, "ground_state": {"method": "r²SCAN", "program": "our DFT code", "energy_above_hull_meV_per_atom": 7, "magnetic_order": "none"}, "notes_on_the_results": {"notes": ["The rest of the states lies in shells that aren't named, such as most elements' outer s, or in no orbital, as between the atoms. At the conduction-band bottom it is so large that the named shells are a poor description. Most metals' empty p shells aren't projected on, so their neighbours' counts and shares take in part of that weight."]}, "run_times": {"this_property": ["Our DFT code, r²SCAN single point with density of states (20 atoms, 100 k-points, 567-point k-mesh for the density of states): 80 s on 16 vCPUs (Intel Xeon)."]}}